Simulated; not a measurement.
{"reaction": "GaMe(NMe2)2 → GaMe(NMe2) + NMe2", "what": "Loss of NMe2 from bis(dimethylamido)(methyl)gallium as a radical, in the gas", "ligands": {"Me": "methyl", "NMe2": "dimethylamido"}, "about": "Each species is calculated as one uncharged molecule in vacuum, in its lowest form found, whatever its form in a real solid, liquid or vapour. Molecules are chosen to fill series, and some have never been made.", "series": ["Loss of NMe2 from MMe(NMe2)2 as a radical, in the gas", "Loss of X from GaMeX2 as a radical, in the gas", "Loss of NMe2 from Ga(NMe2)2Z as a radical, in the gas", "Loss of NMe2 from Ga(NMe2)ₙMe₃₋ₙ as a radical, in the gas"], "method": {"program": "The DFT code, in Gaussian basis sets, with all electrons and scalar relativity (X2C).", "structures": "Shapes, conformers and spins were searched with the learned potential OrbMol-v2. The lowest few of each spin were then relaxed in PBE0-D3(BJ), which also gave the harmonic vibrations. That used x2c-TZVPPall on C and H, and the energies' basis on other atoms.", "energies": "Single points on those structures, each with a search for lower electronic states, in x2c-TZVPPall (quadruple zeta from K on) with added diffuse functions, and with no counterpoise correction. Open shells are unrestricted, and so is a singlet where that lowers it. Each species has the spin that is lowest in ωB97M-V, which is the main method. ωB97M(2) is a double hybrid.", "CCSD(T)": "On restricted Hartree–Fock orbitals, in x2c-TZVPPall, plus MP2's change on going to x2c-QZVPPall with added diffuse functions. Hf to Hg instead have cc-pwCVTZ-PP and cc-pwCVQZ-PP, with core potentials. The valence is correlated, with any shells just under it, and the rest is frozen. It isn't extrapolated to a complete basis.", "thermal_terms": "An ideal gas at 1 bar, of rigid rotors with PBE0-D3(BJ)'s unscaled harmonic vibrations. The entropy of modes under about 100 cm⁻¹ is damped by Grimme's formula. Only one conformer counts, so entropies and free energies of floppy molecules are rough. All the methods share these terms, and the spin–orbit shift.", "charges_and_bond_orders": "Intrinsic charges and spin populations come from the DFT code's own form of intrinsic atomic orbitals, and bond orders are Wiberg–Mayer indices in similar orbitals.", "spin_orbit_coupling": "Only degenerate radicals' first-order lowering is counted, from their PBE0 orbitals, or for a free atom from the DFT code's built-in PBE atom."}, "check_against_measurements": "This reaction counts as unchecked, as the check had too few cases like it. On 36 measured main-group bond enthalpies (nearly all to H, halogens or alkyls, and none of them to Ga or In), ωB97M-V is off by a mean of 10 kJ/mol (3.1%), and passes the marks that were set beforehand.", "check_of_the_search": "Of 139 random reactions that were searched again, with 2.5 times the effort and other random starts, 0 of 263 species and 2 of 32 saddles came out over 4 kJ/mol lower. The largest fall in a barrier was 41 kJ/mol (13%). The reaction enthalpies moved by a mean of 0.1 kJ/mol (0.04%). That leaves out 1 whose repeat hadn't ended.", "products_less_reactants": {"enthalpy_at_298_K_kJ_per_mol": {"ωB97M-V": 311.8, "PBE0-D3(BJ)": 297.1, "r²SCAN-D4": 284.0, "ωB97M(2)": 319.7, "CCSD(T)": 322.5}, "agreement": "The 5 values agree on its sign. They span 38 kJ/mol, or 12% of ωB97M-V's.", "its_parts_kJ_per_mol": {"ωB97M-V electronic energy": 324.9, "spin–orbit shift": 0.0, "PBE0-D3(BJ) zero-point energy": -15.1, "heating to 298 K": 1.9}, "PBE0-D3(BJ)_entropy_at_298_K_J_per_mol_K": 190, "ωB97M-V_Gibbs_energy_at_1_bar_kJ_per_mol": {"298 K": 255, "500 K": 216, "700 K": 177}, "D3(BJ)_dispersion's_part_of_PBE0's_value_kJ_per_mol": 11.9}, "the_broken_bond_in_PBE0-D3(BJ)": {"ligand": "NMe2", "distances_Å": {"Ga–N": 1.822}, "bond_order": 0.95, "relaxed_force_constant_N_per_m": 351, "ligand's_intrinsic_charge_e": -0.31, "ligand's_Bader_charge_e": -0.56, "electronic_energy_to_part_the_unrelaxed_fragments_kJ_per_mol": 315, "their_relaxation_afterwards_kJ_per_mol": {"the rest": -5, "the ligand": -1}}, "ceilings_on_the_rate": {"method": "A rough ceiling, as no path was searched: the equilibrium constant, times the rate at which the two products would rejoin if every collision of hard spheres 5 Å across did so, and at most kT/h. A barrier to rejoining, a change of spin or the need to line up makes the real rate lower, perhaps by powers of ten. It's the forward rate alone, in the high-pressure limit, so a small molecule at a reactor's pressure can be far slower, and a surface far faster. The rates aren't checked against measurements, and an error of 10 kJ/mol changes one 8-fold at 300 °C. The methods share their entropies, whose error can be tenfold too, and isn't in the spread.", "200 °C": {"log10_of_the_rate_per_s": {"ωB97M-V": -14.6, "PBE0-D3(BJ)": -12.9, "r²SCAN-D4": -11.5, "ωB97M(2)": -15.4, "CCSD(T)": -15.7}, "spread_across_methods_in_powers_of_ten": 4.3, "in_ωB97M-V": {"set_by": "the products' parting", "ΔH_kJ_per_mol": 311, "log10_of_the_prefactor_of_exp(−ΔH/RT)_per_s": 19.7}}, "300 °C": {"log10_of_the_rate_per_s": {"ωB97M-V": -8.6, "PBE0-D3(BJ)": -7.2, "r²SCAN-D4": -6.0, "ωB97M(2)": -9.3, "CCSD(T)": -9.6}, "spread_across_methods_in_powers_of_ten": 3.5, "in_ωB97M-V": {"set_by": "the products' parting", "ΔH_kJ_per_mol": 310, "log10_of_the_prefactor_of_exp(−ΔH/RT)_per_s": 19.6}}, "400 °C": {"log10_of_the_rate_per_s": {"ωB97M-V": -4.4, "PBE0-D3(BJ)": -3.2, "r²SCAN-D4": -2.2, "ωB97M(2)": -5.0, "CCSD(T)": -5.2}, "spread_across_methods_in_powers_of_ten": 3.0, "in_ωB97M-V": {"set_by": "the products' parting", "ΔH_kJ_per_mol": 309, "log10_of_the_prefactor_of_exp(−ΔH/RT)_per_s": 19.6}}}, "species": [{"species": "GaMe(NMe2)2", "name": "bis(dimethylamido)(methyl)gallium", "formula": "C5H15GaN2", "spin": "singlet", "starts_relaxed": {"by the learned potential": 32, "by DFT, until clearly higher": 1}, "in_PBE0-D3(BJ)": {"bonds_to_the_centre": [{"ligand": "Me", "count": 1, "distances_Å": {"Ga–C": 1.949}, "bond_order": 0.9, "relaxed_force_constant_N_per_m": 240, "ligand's_intrinsic_charge_e": -0.28}, {"ligand": "NMe2", "count": 2, "distances_Å": {"Ga–N": 1.822}, "bond_order": 0.95, "relaxed_force_constant_N_per_m": 351, "ligand's_intrinsic_charge_e": -0.31}], "angles_degrees": {"C–Ga–N": [119, 122], "N–Ga–N": [119]}, "centre's_charge_e": {"intrinsic": 0.91, "Bader": 1.52}, "dipole_moment_D": 0.22, "highest_filled_level_eV": -5.65, "orbital_gap_eV": 5.35, "zero_point_energy_kJ_per_mol": 524.5, "entropy_at_298_K_J_per_mol_K": 466, "strongest_harmonic_infrared_bands_[cm⁻¹,km/mol]": [[1013, 198], [1248, 112], [1307, 82], [2963, 464], [2992, 231]], "atoms_Å": "Ga 0.000 0.000 0.000; C -0.896 -1.368 1.060; H -1.239 -0.957 2.011; H -1.753 -1.788 0.535; H -0.205 -2.184 1.281; C -1.773 -0.068 -2.232; N -0.499 0.354 -1.716; C 0.284 1.058 -2.695; H -2.397 0.786 -2.536; H -1.659 -0.712 -3.116; H -2.333 -0.630 -1.483; H -0.165 2.021 -2.980; H 1.293 1.251 -2.330; H 0.381 0.466 -3.617; C 1.945 2.163 0.231; N 1.381 0.939 0.729; C 2.017 0.491 1.939; H 2.986 2.041 -0.104; H 1.951 2.939 1.011; H 1.366 2.553 -0.606; H 1.541 -0.415 2.319; H 1.962 1.252 2.732; H 3.083 0.264 1.786"}}, {"species": "GaMe(NMe2)", "name": "(dimethylamido)(methyl)gallium", "formula": "C3H9GaN", "spin": "doublet", "⟨S²⟩_in_ωB97M-V": 0.753, "starts_relaxed": {"by the learned potential": 24, "by DFT, until clearly higher": 1}, "in_PBE0-D3(BJ)": {"bonds_to_the_centre": [{"ligand": "Me", "count": 1, "distances_Å": {"Ga–C": 1.99}, "bond_order": 0.93, "relaxed_force_constant_N_per_m": 186, "ligand's_intrinsic_charge_e": -0.26}, {"ligand": "NMe2", "count": 1, "distances_Å": {"Ga–N": 1.834}, "bond_order": 1.04, "relaxed_force_constant_N_per_m": 328, "ligand's_intrinsic_charge_e": -0.29}], "angles_degrees": {"C–Ga–N": [117]}, "centre's_charge_e": {"intrinsic": 0.55, "Bader": 0.9}, "centre's_intrinsic_spin_population": 0.79, "dipole_moment_D": 0.59, "highest_filled_level_eV": -5.3, "orbital_gap_eV": 3.13, "zero_point_energy_kJ_per_mol": 306.6, "entropy_at_298_K_J_per_mol_K": 376, "strongest_harmonic_infrared_bands_[cm⁻¹,km/mol]": [[1004, 116], [1237, 59], [2972, 239], [3002, 99], [3104, 39]], "atoms_Å": "Ga 0.000 0.000 0.000; C -1.428 0.602 1.249; H -1.057 0.522 2.273; H -1.665 1.646 1.035; H -2.326 -0.002 1.141; C 1.829 2.012 0.953; N 1.590 0.911 0.055; C 2.722 0.611 -0.779; H 0.951 2.210 1.570; H 2.672 1.809 1.628; H 2.067 2.936 0.406; H 3.607 0.343 -0.184; H 3.004 1.469 -1.407; H 2.500 -0.228 -1.442"}}, {"species": "NMe2", "name": "dimethylaminyl radical", "formula": "C2H6N", "smiles": "C[N]C", "spin": "doublet", "⟨S²⟩_in_ωB97M-V": 0.754}], "run_times": ["search over shapes, conformers and spins, with the learned potential OrbMol-v2, 3 runs (9 to 23 atoms): 11 to 201 s each on 4 vCPUs (AMD EPYC).", "PBE0-D3(BJ) relaxations and vibrations, in the DFT code (23 atoms): 158 s on 8 vCPUs (AMD EPYC).", "single points in four functionals, with PBE0's charges and bond orders, in the DFT code (23 atoms): 122 s on 8 vCPUs (AMD EPYC).", "PBE0-D3(BJ) relaxations and vibrations, in the DFT code, 2 runs (9 to 14 atoms): 16 to 197 s each on 4 vCPUs (AMD EPYC).", "single points in four functionals, with PBE0's charges and bond orders, in the DFT code, 2 runs (9 to 14 atoms): 31 to 93 s each on 4 vCPUs (AMD EPYC).", "CCSD(T) in a triple-zeta basis, and MP2 in a quadruple-zeta one, in the DFT code (23 atoms): 491 s on 32 vCPUs (Intel Xeon).", "CCSD(T) in a triple-zeta basis, and MP2 in a quadruple-zeta one, in the DFT code (14 atoms): 270 s on 16 vCPUs (AMD EPYC).", "CCSD(T) in a triple-zeta basis, and MP2 in a quadruple-zeta one, in the DFT code (9 atoms): 28 s on 8 vCPUs (AMD EPYC).", "PBE0-D3(BJ) single points of the two unrelaxed fragments, in the DFT code (14 atoms): 9 s on 8 vCPUs (AMD EPYC)."]}